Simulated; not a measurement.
{"formula": "Ru5Al4Ge", "space_group": "P4/mmm", "property": "Bader charges", "method": {"name": "r²SCAN, with Bader's analysis of the density", "program": "our DFT code", "known_error": "In our tests on over 100 crystals, our DFT code's and VASP's mean charges of an element differed by 0.01 e in the median, and by about 0.3 e at most, in perchlorates, where our DFT code's match a calculation with all the electrons."}, "notes": ["Sites are numbered by element in the order of the structure's list, and are given only where an element's atoms differ by 0.05 e or more.", "A Bader charge is not an oxidation state: in a salt it's usually smaller, and in an alloy it also counts how the atoms share the space.", "Our own script averages the atoms' charges, and gives any maximum of the density on a bond between two like atoms of a non-metal or metalloid to those atoms.", "Electrons between the atoms, as in an electride, count as an atom's unless the density has a maximum there."], "values": {"mean_charges_e": {"Ru": -1.73, "Al": 2.07, "Ge": 0.4}, "charges_of_unlike_sites_e": {"Ru1": -2.09, "Ru2": -2.13, "Ru3": -1.16}, "mean_basin_volumes_Å3": {"Ru": 20.3, "Al": 5.0, "Ge": 11.6}}, "structure": {"cell": {"a": 2.987, "c": 14.906}, "sites": [["Ru", "1a", 0, 0, 0], ["Ru", "2g", 0, 0, 0.1999], ["Ru", "2g", 0, 0, 0.4029], ["Al", "2h", 0.5, 0.5, 0.0995], ["Al", "2h", 0.5, 0.5, 0.2974], ["Ge", "1d", 0.5, 0.5, 0.5]], "relaxed_in": "r²SCAN", "starting_structure": "a calculated one from the Alexandria database"}, "ground_state": {"method": "r²SCAN", "program": "our DFT code", "energy_above_hull_meV_per_atom": 21, "magnetic_order": "none"}, "run_times": {"this_property": ["Our DFT code, r²SCAN single point with Bader charges (10 atoms, 676 k-points): 24 s on 4 vCPUs (AMD EPYC)."]}}